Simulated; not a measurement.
{"formula": "TiNiPtGa", "space_group": "I-4m2", "property": "plasma frequency and Fermi velocity", "method": {"name": "r²SCAN", "program": "The DFT code and BoltzTraP2 26.3.1", "known_error": "In our tests on 28 metals, its plasma frequencies missed the measured ones by 13% in the median and were mostly too high, most of all in the magnets Fe and FeSn, at 1.7 and 2.6 times the measured."}, "notes": ["BoltzTraP2 interpolated the bands from 851 irreducible k-points. The sums over the Fermi surface are at 300 K, without spin–orbit coupling. The plasma frequency is Drude's, unscreened. All electrons are taken to have one mean free path λ, which isn't calculated. Correlations that make electrons heavier are left out.", "These are the figures of the magnetic order that is given, and can change much with that order.", "The remaining notes are on the crystal's structure and ground state.", "r²SCAN can give a metal moments that are too large, or that the real one lacks, and can choose the wrong order."], "values": {"plasma_frequency_eV": 1.78, "rms_fermi_velocity_1e5_m_per_s": 3.4, "resistivity_times_mean_free_path_1e-16_ohm_m2": 56.4, "lowest_plasma_frequency_eV": 1.43, "highest_plasma_frequency_eV": 2.32, "resistivity_times_mean_free_path_along_best_axis_1e-16_ohm_m2": 36.1, "resistivity_times_mean_free_path_along_worst_axis_1e-16_ohm_m2": 78.6, "spin_polarisation_of_current_percent": -6}, "structure": {"cell": {"a": 3.955, "c": 7.087}, "sites": [["Ti", "2a", 0, 0, 0], ["Ni", "2c", 0, 0.5, 0.25], ["Pt", "2d", 0, 0.5, 0.75], ["Ga", "2b", 0, 0, 0.5]], "relaxed_in": "r²SCAN", "starting_structure": "a calculated one from the Alexandria database"}, "ground_state": {"method": "r²SCAN", "program": "dft", "energy_above_hull_meV_per_atom": 13, "magnetic_order": "ferromagnetic"}, "notes_on_the_results": {"notes": ["The plasma frequency is 1.43 eV in the ab plane and 2.32 along c, with a root mean square of 1.78.", "The resistivity times λ is 78.6 × 10⁻¹⁶ Ω m² in the ab plane and 36.1 along c, with a harmonic mean of 56.4.", "The mean plasma frequency is 1.22 eV for the majority spin and 1.30 eV for the minority spin, which add in squares. In these sums the two spins have 0.08 and 0.06 states per eV and atom, with root-mean-square velocities of 3.06 and 3.80 × 10⁵ m/s. With one relaxation time, the current's spin polarisation is 6%, in favour of the minority spin."]}, "run_times": {"this_property": ["r²SCAN single point with band energies, 5 runs (4 atoms, 3,888 k-points, spin-polarised): from 19 s (bands at 330 k-points) to 28 s (bands at 851 k-points) on 16 vCPUs (AMD EPYC), summing to 1.9 min.", "BoltzTraP2, band interpolation and Boltzmann transport, 3 runs (4 atoms, 9 bands): from 8 s (330 irreducible k-points) to 15 s (851 irreducible k-points) on 4 vCPUs (AMD EPYC), summing to 32 s.", "Together these used 32 vCPU-minutes."]}}